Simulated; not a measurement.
{"formula": "BaRhRuO6", "space_group": "P312", "property": "surface energy and work function", "of": {"face": "(1 0 -1 1)", "terminations": ["2 O, with Ru at 0.48 Å beneath it as cut", "2 O, with Rh at 0.49 Å beneath it as cut"]}, "method": {"name": "r²SCAN on a slab", "program": "dft", "known_error": "In our r²SCAN tests on four faces of Fe and Ni, work functions were 0.25 to 1.0 eV too low, and Fe's mean surface energy matched measurement; other magnets' are untested."}, "notes": ["The slab was started in the crystal's magnetic order, and no other was tried at the face.", "The surface stress is rough: in our test on one face of a metal, it went from 0.8 to 1.9 N/m with the mesh and the thickness.", "The moments are sizes, for each element's outermost atoms, however deep those lie. Each is within a sphere whose radius is about 0.4 of its atom's shortest bond, so a change in that bond at the face changes the value by that alone.", "The cut breaks 5.3 Ba–O (2.68 Å), 2.6 Rh–O (1.96 Å) and 2.6 Ru–O (1.92 Å) bonds per nm², for the two new faces together.", "The slab's two sides differ, so its energy and stress are their means, and any pair of numbers is in the order of the terminations.", "The slab is bare and stoichiometric. A learned potential (PET-OMat) chose its cut and starting positions, from which r²SCAN relaxed it, with its middle held. A reconstruction may have been missed, and no other thickness was tried.", "The remaining notes are on the crystal's structure and ground state.", "The ground state leaves out spin–orbit coupling, which is strong on Rh and Ru, and can change or remove the moments, and with them the order and any gap.", "r²SCAN can choose the wrong magnetic order, or give one to a crystal that really has none."], "caution": "Some of these results are doubtful; see the notes after them.", "values": {"mean_surface_energy_J_per_m2": 0.68, "work_function_eV": null, "mean_tensile_surface_stress_averaged_over_directions_N_per_m": 0.2, "outer_atoms_move_out_from_slab_middle_A": [{"O": {"least": -0.11, "greatest": 0.64}}, {"O": -0.02}], "moment_within_spheres_of_topmost_atoms_μB": [{"Ru": 0.01, "Rh": 0.37}, {"Ru": 1.21, "Rh": 0.66}], "their_moment_within_spheres_in_the_crystal_μB": [{"Ru": 1.11, "Rh": 0.53}, {"Ru": 1.11, "Rh": 0.53}]}, "structure": {"cell": {"a": 5.246, "c": 5.595}, "sites": [["Ba", "1a", 0, 0, 0], ["Rh", "1d", "1/3", "2/3", 0.5], ["Ru", "1f", "2/3", "1/3", 0.5], ["O", "6l", 0.3936, 0.0052, 0.3091]], "relaxed_in": "r²SCAN", "starting_structure": "a calculated one from the Alexandria database", "slab": {"atoms": 54, "thickness_A": 10.6, "surface_cell": {"a": 5.25, "b": 14.42, "gamma": 90.0}}}, "ground_state": {"method": "r²SCAN", "program": "dft", "energy_above_hull_meV_per_atom": 21, "magnetic_order": "antiferromagnetic"}, "notes_on_the_results": {"notes": ["The crystal has next to no gap, but the slab has one of 0.28 eV, and its Fermi level is taken at the middle of that. So its levels are unreliable, and aren't given as values.", "The remaining notes are on the crystal's structure and ground state.", "Without a U, the gap in r²SCAN of a compound with moments on an open d shell can be several times too narrow."]}, "run_times": {"this_property": ["The learned potential PET-OMat, first guess at the structure, which DFT may not use (18 atoms): 10 s on 4 vCPUs (AMD EPYC).", "The learned potential PET-OMat, screening and relaxations of candidate slabs, 4 runs: from 1.9 min (at most 96 atoms, 1 face) to 6.7 min (at most 200 atoms, 5 faces) on 16 vCPUs, summing to 15 min.", "r²SCAN relaxation in a fixed cell, 4 runs (spin-polarised, cell with vacuum): from 2.9 min (36 atoms, 28 k-points, 6 steps) to 7.8 min (54 atoms, 21 k-points, 8 steps) on 16 vCPUs (AMD EPYC), summing to 19 min.", "r²SCAN single point, 7 runs (spin-polarised): from 2.9 min (18 atoms, 836 k-points) to 6.3 min (54 atoms, 55 k-points, cell with vacuum) on 16 vCPUs (AMD EPYC), summing to 30 min.", "r²SCAN single point with band energies, 2 runs (54 atoms, bands at 22 k-points, spin-polarised, cell with vacuum): 5.8 min (44 k-points) and 6.7 min (55 k-points) on 16 vCPUs (AMD EPYC).", "Together these used 21 vCPU-hours.", "These runs were for 4 cuts of its faces together."]}}